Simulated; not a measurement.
{"material": "amorphous SiO₂/largely crystalline HfO₂ with an oxide layer of 75% Eu and 25% La", "family": "dipole layers between amorphous silica and largely crystalline hafnia", "design": {"dopant": "Eu", "codopant": "La", "share": 25}, "added_cations_1e14_per_cm2": {"Eu": 5.44, "La": 1.81}, "method": "Learned potentials made this structure. NEP89 quenched the two films, and PET-MAD relaxed them, and then, with every mass set to 25 u, melted the middle of the stack at 5000 K, held it at 3200 K for 4.5 ps, cooled it to 1400 K in 9 ps and then to 100 K, and relaxed it. r²SCAN in VASP at 420 eV (PAW, Γ point, dipole correction) then relaxed it for up to 12 steps, towards 0.12 eV/Å. Atoms tagged 0 stayed where the potentials put them, and those tagged 2 moved as one body. A threshold shift is the vacuum step of a blank, which is the same stack with a layer of HfO₂, less this stack's. The learned potential is poor for open 4f shells, so it melted Y in place of Eu, and only the DFT relaxation tells the two apart. There Eu is trivalent, with its 4f electrons held in the core, so their levels are left out of the gap. Our DFT code has no PAW file of Eu, Gd or Yb with 4f in the core, so VASP calculated these cells. The undoped ones are our DFT code's.", "check_against_measurements": "This method missed its check: for six elements, differences between mean shifts were 0.32 V off, where 0.25 was allowed and predicting no change gives 0.44. That supports a large change's direction, and not its size. The other quantities are unchecked. No measured shift was compared for Eu.", "limits": "There is no silicon channel, gate metal or fixed charge, and the layer was put at the interface by hand. The potentials have no explicit long-range electrostatics. PET-MAD's energies favour large dipoles more than r²SCAN's do, so it probably exaggerates differences between layers. The slab's free faces can set its gap. The melt's height is fixed by an assumed volume for each oxide, which the added thickness mostly repeats.", "note": "This is one small glass. Its step scatters from glass to glass by 0.6 to 1.2 V, depending on the layer, so only the mean of many is a prediction. A state's shares are of its weight inside VASP's PAW spheres, and another division would give other shares.", "zero_of_the_shifts": "The blank only adds HfO₂ to HfO₂, which should shift nothing, yet its vacuum step lies 0.26 ± 0.05 V from that of the stack with no layer, for an unknown cause. So the zero of these shifts is unsure by about that much, and those from the blank were mostly more negative than the measured ones.", "threshold_shift_of_all_cells_V": {"mean": -0.453, "standard_error": 0.068, "cells": 128, "mean_from_the_stack_with_no_layer": -0.188}, "r2SCAN": {"vacuum_step_hafnia_less_silica_eV": -1.243, "slab_gap_eV": 3.921, "highest_filled_state_shares": {"O": 0.9, "Si": 0.0, "Hf": 0.02, "Eu": 0.08, "La": 0.01}, "lowest_empty_state_shares": {"O": 0.16, "Si": 0.0, "Hf": 0.69, "Eu": 0.06, "La": 0.1}, "threshold_shift_V": -0.35, "largest_force_left_eV_per_angstrom": 0.141, "dopants": {"Eu": {"effective_coordination_number": 5.12, "oxygen_bond_angstrom": 2.279, "share_of_its_oxygens_on_Si": 0.32, "share_of_its_oxygens_on_Hf": 0.64}, "La": {"effective_coordination_number": 4.77, "oxygen_bond_angstrom": 2.375, "share_of_its_oxygens_on_Si": 0.33, "share_of_its_oxygens_on_Hf": 0.44}}, "Si_O_Si_bridges": 44, "oxygens_on_one_Si": 8, "O_O_bonds": 0}, "structure_from_the_learned_potentials": {"cell_angstrom": [10.5, 10.5, 29.0], "elements": "O O O Si O O Si O O Si Si Si O O Si Si O Si O Si O Si Si Si O O Si O Si O O O Si Si O O Si O O Si O O Si O O O O O O O O O O Si O Si Si O O Si O O O O O O O O Si O O O O O O O Hf Hf Hf Hf Hf Hf O Hf O Hf O O O O Hf O Hf O O O Hf O O Hf O O O O O O Hf Hf O O O O Hf Hf O O O O O O O O O O Hf O O O O O Hf Hf Hf Hf O Hf O Hf O O O O O Hf Eu O O O Eu La O La O O O O O O O Eu Eu O Eu Eu", "tags": "10010000100000111011110111110010001010000100001011110011000110000111010121122221211111121222112222112211111121212121211121222121221122221212122111111111111111111111", "positions_angstrom": [[3.654, 0.081, 12.498], [1.394, 6.51, 7.313], [8.62, 4.161, 5.055], [0.365, 6.67, 10.884], [8.257, 10.079, 8.595], [5.277, 7.773, 5.527], [3.845, 8.242, 6.095], [9.301, 0.424, 6.494], [5.249, 8.341, 10.05], [4.896, 7.31, 8.806], [1.675, 0.043, 8.681], [8.517, 4.153, 8.183], [9.757, 8.275, 7.227], [2.667, 0.768, 7.644], [8.345, 9.787, 10.146], [7.392, 2.062, 10.821], [4.209, 2.978, 12.46], [6.628, 7.547, 6.381], [4.225, 6.071, 9.636], [2.273, 0.317, 11.736], [4.052, 2.215, 9.844], [7.529, 9.123, 13.715], [4.367, 3.67, 6.098], [6.357, 7.964, 11.209], [9.862, 9.873, 10.692], [10.351, 5.172, 11.238], [8.899, 4.43, 11.138], [10.356, 7.671, 12.071], [2.022, 5.938, 5.93], [6.277, 7.185, 7.948], [7.733, 7.831, 14.652], [3.202, 4.806, 5.964], [3.911, 0.792, 6.633], [8.727, 9.536, 7.145], [6.54, 2.52, 9.478], [3.847, 7.892, 7.699], [10.237, 9.292, 12.158], [3.892, 2.138, 5.675], [4.679, 3.568, 7.687], [0.535, 7.675, 8.033], [0.061, 2.708, 6.224], [6.632, 2.4, 12.202], [7.195, 4.681, 5.726], [7.486, 8.92, 6.313], [1.434, 8.998, 8.277], [0.747, 5.16, 5.213], [6.278, 6.471, 11.674], [3.81, 9.864, 5.852], [10.392, 7.116, 9.411], [7.478, 0.452, 10.844], [7.801, 8.33, 10.531], [1.085, 10.053, 12.587], [7.202, 4.192, 7.264], [10.064, 4.243, 5.875], [8.121, 4.777, 12.519], [3.228, 5.819, 10.931], [5.148, 2.332, 8.616], [7.341, 6.294, 5.664], [0.371, 0.977, 8.48], [3.261, 2.839, 11.154], [2.239, 10.357, 10.176], [2.702, 7.331, 5.341], [9.688, 4.899, 7.326], [8.979, 2.593, 8.3], [5.714, 4.137, 5.248], [1.968, 6.806, 10.844], [2.731, 4.301, 10.713], [8.311, 4.85, 9.64], [9.943, 1.676, 7.348], [3.781, 5.954, 12.473], [5.21, 1.019, 7.629], [6.383, 8.986, 12.537], [9.985, 0.887, 23.945], [8.844, 2.794, 10.975], [8.171, 4.15, 18.257], [1.236, 3.28, 21.929], [2.988, 4.698, 22.41], [1.236, 2.035, 23.517], [8.242, 7.28, 23.52], [6.579, 5.534, 18.498], [6.488, 4.699, 22.409], [8.329, 2.952, 19.838], [3.04, 4.338, 20.31], [8.318, 8.506, 19.721], [8.082, 6.623, 19.475], [3.429, 6.394, 14.526], [2.858, 7.339, 19.528], [8.247, 8.529, 21.937], [1.992, 1.925, 11.586], [1.238, 5.808, 22.129], [9.989, 9.944, 22.423], [1.239, 8.53, 21.936], [1.286, 3.257, 19.756], [10.36, 7.801, 18.648], [9.992, 8.576, 23.899], [2.987, 8.578, 23.893], [8.237, 2.033, 23.515], [2.986, 3.33, 23.885], [4.993, 4.324, 17.948], [6.423, 0.466, 18.744], [9.986, 3.329, 23.89], [4.737, 0.56, 22.126], [9.959, 9.766, 20.163], [8.217, 1.401, 18.169], [6.484, 9.552, 20.284], [10.058, 6.349, 16.264], [4.494, 8.445, 19.771], [4.646, 3.558, 16.06], [4.739, 5.812, 22.122], [6.524, 1.897, 20.144], [6.485, 3.329, 23.881], [1.12, 4.441, 18.151], [2.985, 9.946, 22.419], [3.114, 0.875, 17.97], [2.992, 6.135, 23.938], [1.838, 7.453, 14.94], [8.239, 0.556, 22.13], [10.01, 4.45, 20.305], [9.876, 10.417, 16.468], [2.996, 1.951, 19.62], [2.987, 0.89, 23.941], [5.594, 7.284, 18.587], [1.235, 0.558, 22.132], [4.735, 3.286, 21.926], [6.487, 9.947, 22.418], [10.08, 1.948, 19.889], [6.489, 6.136, 23.937], [7.643, 9.341, 18.026], [8.243, 3.28, 21.928], [8.24, 5.809, 22.126], [10.202, 0.499, 18.361], [4.713, 3.192, 19.768], [4.736, 2.035, 23.51], [4.74, 7.282, 23.516], [9.988, 6.134, 23.942], [9.989, 4.695, 22.414], [1.548, 9.793, 18.083], [1.239, 7.281, 23.521], [4.604, 7.64, 15.37], [6.49, 8.578, 23.89], [2.983, 9.806, 20.327], [4.738, 8.534, 21.934], [6.485, 0.889, 23.939], [1.398, 8.581, 19.789], [9.838, 5.68, 18.372], [5.942, 2.286, 15.223], [6.905, 10.319, 14.63], [5.367, 4.916, 14.693], [5.802, 4.599, 12.611], [8.265, 1.573, 15.676], [2.922, 4.664, 15.522], [8.508, 5.53, 14.857], [4.662, 9.817, 18.199], [5.028, 1.799, 18.088], [1.114, 1.844, 17.908], [6.375, 4.466, 20.278], [7.17, 6.12, 16.687], [3.134, 2.083, 16.31], [9.684, 3.317, 15.421], [6.296, 8.098, 16.46], [0.471, 8.305, 16.305], [9.024, 9.62, 13.209], [1.238, 3.442, 16.265], [5.318, 1.073, 13.333]]}, "structure_after_r2SCAN": {"cell_angstrom": [10.5, 10.5, 29.0], "elements": "O O O Si O O Si O O Si Si Si O O Si Si O Si O Si O Si Si Si O O Si O Si O O O Si Si O O Si O O Si O O Si O O O O O O O O O O Si O Si Si O O Si O O O O O O O O Si O O O O O O O Hf Hf Hf Hf Hf Hf O Hf O Hf O O O O Hf O Hf O O O Hf O O Hf O O O O O O Hf Hf O O O O Hf Hf O O O O O O O O O O Hf O O O O O Hf Hf Hf Hf O Hf O Hf O O O O O Hf Eu O O O Eu La O La O O O O O O O Eu Eu O Eu Eu", "tags": "10010000100000111011110111110010001010000100001011110011000110000111010121122221211111121222112222112211111121212121211121222121221122221212122111111111111111111111", "positions_angstrom": [[3.627, 0.014, 12.472], [1.394, 6.51, 7.313], [8.62, 4.161, 5.055], [0.394, 6.67, 10.858], [8.257, 10.079, 8.595], [5.277, 7.773, 5.527], [3.845, 8.242, 6.095], [9.301, 0.424, 6.494], [5.24, 8.375, 10.015], [4.896, 7.31, 8.806], [1.675, 0.043, 8.681], [8.517, 4.153, 8.183], [9.757, 8.275, 7.227], [2.667, 0.768, 7.644], [8.398, 9.782, 10.126], [7.451, 2.058, 10.776], [4.209, 2.934, 12.436], [6.628, 7.547, 6.381], [4.261, 6.045, 9.606], [2.265, 0.308, 11.724], [4.052, 2.19, 9.838], [7.558, 9.158, 13.565], [4.367, 3.67, 6.098], [6.355, 8.03, 11.166], [9.936, 9.836, 10.606], [10.424, 5.155, 11.201], [8.978, 4.408, 11.081], [10.385, 7.679, 12.047], [2.022, 5.938, 5.93], [6.277, 7.185, 7.948], [7.821, 7.809, 14.353], [3.202, 4.806, 5.964], [3.911, 0.792, 6.633], [8.727, 9.536, 7.145], [6.55, 2.526, 9.469], [3.847, 7.892, 7.699], [10.26, 9.302, 12.095], [3.892, 2.138, 5.675], [4.679, 3.568, 7.687], [0.535, 7.675, 8.033], [0.061, 2.708, 6.224], [6.699, 2.377, 12.16], [7.195, 4.681, 5.726], [7.486, 8.92, 6.313], [1.434, 8.998, 8.277], [0.747, 5.16, 5.213], [6.298, 6.56, 11.677], [3.81, 9.864, 5.852], [10.382, 7.11, 9.402], [7.567, 0.46, 10.824], [7.827, 8.343, 10.527], [1.068, 10.082, 12.592], [7.202, 4.192, 7.264], [10.064, 4.243, 5.875], [8.166, 4.778, 12.412], [3.237, 5.798, 10.868], [5.148, 2.332, 8.616], [7.341, 6.294, 5.664], [0.371, 0.977, 8.48], [3.257, 2.82, 11.135], [2.234, 10.353, 10.173], [2.702, 7.331, 5.341], [9.688, 4.899, 7.326], [8.979, 2.593, 8.3], [5.714, 4.137, 5.248], [1.994, 6.804, 10.778], [2.736, 4.278, 10.671], [8.331, 4.853, 9.63], [9.943, 1.676, 7.348], [3.824, 5.932, 12.38], [5.21, 1.019, 7.629], [6.363, 9.13, 12.431], [10.128, 1.036, 23.586], [8.919, 2.775, 10.932], [8.263, 4.288, 17.953], [1.379, 3.43, 21.57], [3.132, 4.847, 22.051], [1.379, 2.184, 23.158], [8.385, 7.429, 23.161], [6.721, 5.708, 18.248], [6.631, 4.848, 22.05], [8.476, 3.1, 19.504], [3.176, 4.489, 19.968], [8.482, 8.669, 19.414], [8.209, 6.797, 19.211], [3.609, 6.46, 14.372], [3.013, 7.531, 19.167], [8.39, 8.678, 21.578], [1.98, 1.919, 11.59], [1.381, 5.957, 21.771], [10.132, 10.093, 22.064], [1.382, 8.679, 21.578], [1.43, 3.385, 19.406], [10.479, 7.981, 18.332], [10.135, 8.725, 23.54], [3.13, 8.727, 23.534], [8.38, 2.182, 23.156], [3.128, 3.48, 23.526], [5.145, 4.498, 17.7], [6.585, 0.661, 18.406], [10.129, 3.478, 23.531], [4.88, 0.709, 21.767], [10.12, 9.935, 19.841], [8.372, 1.582, 17.833], [6.626, 9.74, 19.94], [10.253, 6.472, 15.873], [4.639, 8.635, 19.441], [4.82, 3.585, 15.906], [4.882, 5.961, 21.763], [6.669, 2.048, 19.805], [6.628, 3.478, 23.522], [1.262, 4.521, 17.795], [3.128, 10.095, 22.06], [3.251, 0.979, 17.678], [3.135, 6.284, 23.579], [2.039, 7.535, 14.612], [8.382, 0.705, 21.772], [10.152, 4.574, 19.965], [10.052, 10.619, 16.121], [3.148, 2.114, 19.291], [3.13, 1.039, 23.582], [5.728, 7.438, 18.336], [1.378, 0.707, 21.773], [4.878, 3.435, 21.567], [6.63, 10.096, 22.059], [10.224, 2.089, 19.539], [6.632, 6.285, 23.578], [7.871, 9.563, 17.753], [8.386, 3.43, 21.57], [8.383, 5.958, 21.767], [10.321, 0.652, 18.039], [4.839, 3.354, 19.448], [4.879, 2.185, 23.152], [4.883, 7.431, 23.157], [10.131, 6.283, 23.583], [10.132, 4.844, 22.055], [1.688, 9.924, 17.742], [1.382, 7.43, 23.162], [4.751, 7.771, 15.124], [6.633, 8.727, 23.531], [3.116, 9.982, 19.964], [4.881, 8.683, 21.575], [6.628, 1.038, 23.58], [1.543, 8.737, 19.44], [9.96, 5.825, 17.998], [6.121, 2.33, 15.059], [6.944, 10.244, 14.616], [5.596, 4.965, 14.603], [5.856, 4.582, 12.493], [8.443, 1.637, 15.28], [3.149, 4.731, 15.355], [8.578, 5.573, 14.655], [4.843, 9.976, 17.855], [5.147, 1.984, 17.763], [1.289, 1.941, 17.609], [6.531, 4.605, 19.974], [7.434, 6.335, 16.528], [3.313, 2.078, 15.962], [9.772, 3.433, 15.114], [6.443, 8.31, 16.237], [0.635, 8.472, 15.921], [9.023, 9.729, 13.077], [1.384, 3.484, 15.875], [5.334, 1.007, 13.287]]}, "run_times": ["melt and quench of 2 cells with the learned potential PET-MAD, 64 runs (164 atoms): 1,841 to 7,386 s each on 4 vCPUs (AMD EPYC, Intel Xeon).", "r²SCAN relaxation in VASP, 128 runs (164 atoms): 1,684 to 7,032 s each on 16 vCPUs (AMD EPYC, Intel Xeon).", "HSE06 single point in VASP, 4 runs (164 atoms): 1,469 to 5,395 s each on 16 vCPUs (AMD EPYC, Intel Xeon)."]}